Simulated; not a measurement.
{"formula": "Rh5Zn6", "space_group": "Immm", "property": "Bader charges", "method": {"name": "r²SCAN, with Bader's analysis of the density", "program": "our DFT code", "known_error": "In our tests on over 100 crystals, our DFT code's and VASP's mean charges of an element differed by 0.01 e in the median, and by about 0.3 e at most, in perchlorates, where our DFT code's match a calculation with all the electrons."}, "notes": ["Sites are numbered by element in the order of the structure's list, and are given only where an element's atoms differ by 0.05 e or more.", "A Bader charge is not an oxidation state: in a salt it's usually smaller, and in an alloy it also counts how the atoms share the space.", "Our own script averages the atoms' charges, and gives any maximum of the density on a bond between two like atoms of a non-metal or metalloid to those atoms.", "Electrons between the atoms, as in an electride, count as an atom's unless the density has a maximum there."], "values": {"mean_charges_e": {"Rh": -0.52, "Zn": 0.43}, "charges_of_unlike_sites_e": {"Rh1": -0.54, "Rh2": -0.58, "Rh3": -0.45}, "mean_basin_volumes_Å3": {"Rh": 16.8, "Zn": 11.9}}, "structure": {"cell": {"a": 4.193, "b": 5.917, "c": 12.497}, "sites": [["Rh", "2a", 0, 0, 0], ["Rh", "4i", 0, 0, 0.3287], ["Rh", "4j", 0.5, 0, 0.1634], ["Zn", "4h", 0, 0.2336, 0.5], ["Zn", "8l", 0, 0.2601, 0.1606]], "relaxed_in": "r²SCAN", "starting_structure": "a calculated one from the Alexandria database"}, "ground_state": {"method": "r²SCAN", "program": "our DFT code", "energy_above_hull_meV_per_atom": 67, "magnetic_order": "none"}, "run_times": {"this_property": ["Our DFT code, r²SCAN single point with Bader charges (11 atoms, 560 k-points): 68 s on 4 vCPUs (Intel Xeon)."]}}